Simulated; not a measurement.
{"formula": "Mg2ZnS3", "space_group": "Cc", "property": "point defect", "of": {"defect": "S on Zn's site"}, "method": {"name": "r²SCAN supercell at one k-point, searched from several starting structures in PBEsol, corrected for its size, and set against HSE06's band edges", "program": "VASP 6.6.1, with our DFT code for the band edges and the permittivity, and pydefect 0.10.1 for the correction"}, "notes": ["The remaining notes are on the crystal's structure and ground state.", "The gap in r²SCAN is typically 20 to 30% too narrow, by our tests."], "caution": "Some of these results are doubtful; see the notes after them.", "values": {"host_band_gap_eV": 4.1, "stable_charges": [2, 1, 0, -1, -2], "transition_levels": [{"charges": "+2/+1", "above_valence_band_eV": 0.39, "below_conduction_band_eV": 3.71}, {"charges": "+1/0", "above_valence_band_eV": 1.06, "below_conduction_band_eV": 3.04}, {"charges": "0/-1", "above_valence_band_eV": 2.32, "below_conduction_band_eV": 1.78}, {"charges": "-1/-2", "above_valence_band_eV": 2.51, "below_conduction_band_eV": 1.59}], "formation_energy_with_fermi_level_at_valence_band_top_eV": {"+3": 1.21, "+2": 0.84, "+1": 1.23, "0": 2.28, "-1": 4.61, "-2": 7.12}, "formation_energy_with_fermi_level_in_mid_gap_eV": 2.28, "growth_for_these_energies": {"favours_the_defect": "most", "chemical_potentials_from_elements_at_0_K_eV": {"S": 0.0, "Zn": -1.96}, "in_equilibrium_with": ["the phases into which the crystal would decompose, in its place", "elemental S", "solid ZnS from the Materials Project"]}, "opposite_growth": {"chemical_potentials_from_elements_at_0_K_eV": {"S": -1.96, "Zn": 0.0}, "in_equilibrium_with": ["the phases into which the crystal would decompose, in its place", "elemental Zn", "solid ZnS from the Materials Project"], "adds_to_formation_energy_eV": 3.93}, "unpaired_electrons": {"+2": 0, "+1": 1, "0": 0, "-1": 1, "-2": 0}, "capture_of_a_carrier": {"charge_before": -1, "captures": "hole", "zero_phonon_line_eV": 2.32, "relaxation_energy_eV": 1.12, "mean_phonon_energy_meV": 21, "huang_rhys_factor": 52.6, "classical_barrier_to_nonradiative_capture_eV": 0.33, "emission_peak_if_radiative_eV": 1.21, "emission_width_at_300_K_eV": 0.58}}, "structure": {"cell": {"a": 6.821, "b": 11.833, "c": 6.811, "beta": 109.32}, "sites": [["Mg", "4a", 0, 0.0836, 0], ["Mg", "4a", 0.001, 0.2529, 0.5003], ["Zn", "4a", 0.0017, 0.4187, 0.0016], ["S", "4a", 0.3662, 0.4156, 0.1202], ["S", "4a", 0.3795, 0.2439, 0.6211], ["S", "4a", 0.3816, 0.0777, 0.1346]], "relaxed_in": "r²SCAN", "starting_structure": "a calculated one from the Alexandria database"}, "ground_state": {"method": "r²SCAN", "program": "our DFT code", "energy_above_hull_meV_per_atom": 31, "magnetic_order": "none"}, "notes_on_the_results": {"notes": ["Charges from +4 to −2 were calculated, in a supercell of 48 atoms whose images lie 10.4 Å apart. There, at one mean-value k-point, away from Γ, VASP relaxed 28 defect structures with PBEsol, and then, with r²SCAN, the best at each charge that the defect held. A relaxation stops, often at its first step in the second functional, once it is predicted to gain under 4 meV more in the first or 8 meV in the second, and that gain is counted. One that runs out of steps may have up to 50 meV left. The size correction (after Kumagai and Oba) uses a static permittivity of 7.0.", "Aligned by the mean electrostatic potential, HSE06's valence-band top lies 0.46 eV below r²SCAN's, and its conduction-band bottom 0.05 eV above r²SCAN's, whose gap is 3.59 eV with the supercell's settings. Unless it is said below, a deep level stays put while those edges move, so its depth changes by that edge's shift.", "At a charge of +2, it has 3 S at 2.13 to 2.32 Å, where Zn had 4 S at 2.35 Å (of which 1 S is now 2.71 Å away). At a charge of +1, with one unpaired electron and 86% of the atoms' spin on three S, it has 2 S at 2.13 Å, where Zn had 4 S at 2.35 Å (of which 2 S are now 2.77 to 2.96 Å away), and lies 0.4 Å off the site. At a charge of 0, it has 3 S at 2.25 to 2.58 Å, where Zn had 4 S at 2.35 Å (of which 1 S is now 3.33 Å away), and lies 0.9 Å off the site. At a charge of −1, with one unpaired electron and 79% of the atoms' spin on two S, it has 1 S at 2.12 Å, where Zn had 4 S at 2.35 Å (of which 3 S are now 2.76 to 3.45 Å away), and lies 1.2 Å off the site. At a charge of −2, it has 1 S at 2.14 Å and 2 Mg at 2.49 Å, where Zn had 4 S at 2.35 Å (of which 3 S are now 2.92 to 3.60 Å away), and lies 1.7 Å off the site, and one S atom has moved 1.0 Å away from the defect's site.", "These energies put the crystal 31 meV per atom above its competing phases of other formulas, so it is taken as level with them, which narrows the chemical potentials' range or fixes them.", "At a charge of −1 the defect can capture a hole from the valence-band top, which frees 2.32 eV. The atoms then move, by 6.0 amu^½ Å in mass-weighted distance, and give 1.12 eV to phonons, so the emission peaks at 1.21 eV. Of that relaxation, 0.17 eV is the correction for the cell's size, mostly for the ions' polarisation beyond it. The motion and its forces are only those within the cell. By the forces that set off that motion, the phonons' mean energy is 21 meV, and so the Huang–Rhys factor is 53. That makes the band 0.36 eV wide at half its height in the cold, and 0.58 eV at 300 K. The two states' parabolas cross 0.33 eV up, which is the classical barrier to capture without light. Any error in HSE06's gap passes into these energies. Stiff modes rule the phonons' mean energy, so the Huang–Rhys factor is a lower bound. In our tests in GaN, this method's emission peaks were 0.15 to 0.9 eV too low.", "With the Fermi level at the valence-band top, the formation energy is 2.40 eV at a charge of +4. By these runs that charge is never stable, and in a larger cell the defect may not keep it.", "With the Fermi level less than 0.54 eV below the conduction-band bottom its energy is below zero, so it would form until it had pushed the Fermi level back.", "At a charge of +3, where it isn't stable, the last carriers may be the band's own, which only so small a cell holds near the defect. The size correction reaches 2.6 eV, so the energy at a charge of +3 is less sure. The level (+2/+1) lies inside r²SCAN's own valence band, and would leave the gap if it moved with that edge to HSE06's. The charge −1 is stable by only 0.09 eV, which is within this method's error, so it may not be stable at all. Only the nearest neighbours are listed, so longer bonds may be left out. HSE06 often makes so wide a gap too narrow, by a few tenths of an eV or, in the widest, by over 2 eV, so levels may lie further from one edge or both than is given, and one just inside the true gap may be missed. The edges' error also passes into the formation energies of charged states, and of those with a shallow or localised carrier."], "on_the_method": {"known_error": "This sort of defect wasn't checked systematically, but donors' levels deeper than 0.1 eV were 0.4 eV from measured ones on average, and anion vacancies' 0.6 eV; formation energies were 0.5 eV off for Schottky and Frenkel pairs, nearly all in halides, and a like calculation of neutral oxygen vacancies was 0.8 eV off."}}, "run_times": {"this_property": ["Our DFT code, r²SCAN single point (12 atoms, 36 k-points): 10 s on 4 vCPUs (Intel Xeon Platinum 8488C).", "Our DFT code, HSE06 single point with band energies (12 atoms, 3×3×3 k-mesh, bands at 2 k-points): 57 s on 16 vCPUs (AMD EPYC).", "Our DFT code, r²SCAN single point with band energies (12 atoms, 80 k-points, bands at 4 k-points): 16 s on 4 vCPUs (Intel Xeon 6975P-C).", "Our DFT code, r²SCAN DFPT Γ-point phonons, permittivity and Born charges with their ground state (12 atoms, 36 k-points, further k-points of its own for the field's response): 44 s on 16 vCPUs (AMD EPYC).", "pydefect, finite-size charge corrections, 29 runs: 2 to 7 s each on 4 vCPUs, summing to 85 s.", "Its runs, timed or not, include those on the perfect crystal, and any on an element, but not those behind its hull of competing phases."]}}